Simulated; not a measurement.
{"formula": "Ca2IrAgN", "space_group": "P4/mmm", "property": "optical response and colour of a metal", "method": {"name": "r²SCAN", "program": "dft", "known_error": "In our tests on 21 metals, its reflectance near 633 nm missed the measured one by 4 percentage points in the median, but by 19 to 28 in copper, TiN and AuAl₂, and in an earlier test by 38 in VN."}, "notes": ["The spectrum is that of independent particles, without local fields or spin–orbit coupling. The free electrons' damping isn't calculated, but taken as 0.1 eV. The transitions between bands are smeared by 0.1 eV, and their lifetimes, which would smooth peaks and dips, are left out.", "r²SCAN puts the filled d bands of Ag too high, so any transitions from them begin too low, in a true metal by some tenths of an eV.", "The lowest plasmon is taken as the first energy at which ε₁ rises through zero with an ε₂ under 2, or under 5 if that zero is sharp. The strongest peak of energy loss can lie far higher. Over 8 eV ε₁ often grazes zero, so the plasmon can be many eV wide, and another zero could have counted. Its energy hasn't been tested against measurement."], "structure": {"cell": {"a": 5.053, "c": 3.767}, "sites": [["Ca", "2e", 0, 0.5, 0.5], ["Ir", "1a", 0, 0, 0], ["Ag", "1c", 0.5, 0.5, 0], ["N", "1b", 0, 0, 0.5]], "relaxed_in": "r²SCAN", "starting_structure": "a calculated one from the Open Quantum Materials Database"}, "values": {"unscreened_plasma_energy_of_free_electrons_eV": 4.78, "least_unscreened_plasma_energy_over_polarisations_eV": 2.98, "polarisation_of_plasmon_and_onset": "along c", "lowest_plasmon_eV": 13.54, "interband_onset_eV": null, "reflectance_percent": {"450 nm": 52, "550 nm": 51, "633 nm": 53, "650 nm": 53}, "permittivity_at_633_nm": {"ε1": -4.5, "ε2": 12}, "interband_ε2": {"0.5 eV": 21, "0.75 eV": 12, "1 eV": 13, "1.25 eV": 19, "1.5 eV": 15, "2 eV": 11, "3 eV": 8.5, "5 eV": 3.3}, "plasmonic_quality_−ε1/ε2_at_633_nm": 0.38, "colour_CIELAB": {"L*": 77, "a*": 1, "b*": -1, "C*": 1}, "sunlight_absorbed_by_an_opaque_piece_percent": 44, "daylight_through_a_10_nm_film_percent": 36, "width_of_hyperbolic_range_eV": 0.0, "absorption_of_a_small_sphere_in_water_um2_per_um3": {"400 to 700 nm": 23, "700 to 1350 nm": 7.0}, "mean_interband_ε2_from_800_to_2500_nm": 15}, "ground_state": {"method": "r²SCAN", "program": "dft", "energy_above_hull_meV_per_atom": 5, "magnetic_order": "none"}, "notes_on_the_results": {"notes": ["A reflectance is a flat surface's at normal incidence, and the colour is that of its mirror reflection in daylight. They and ε are means over polarisations. The film is free-standing, and the sunlight is AM1.5G. The sphere is far smaller than the wavelength, and a value for a range is a mean over photon energy.", "The crystal is so anisotropic that the film is calculated from the whole tensor of ε, and not from its mean. The film's value is the daylight that passes through flat grains which are much wider than the wavelength, averaged over all their orientations, for unpolarised light that falls face on. A single crystal 10 nm thick would pass 34 to 40%, depending on its orientation. A film whose grains are far smaller than its thickness would pass 36%, by Bruggeman's effective medium. We haven't tested either model of the grains against a measured film, and grains of a size between them can give a value outside both.", "The free electrons' plasma energy is 4.78 eV (3.0 across c and 7.1 along c). The plasmon is given for light polarised along c, where the crystal conducts best. That polarisation's ε₁ first rises through zero at 4.61 eV, but with an ε₂ of 2.6 that is too damped to count as a plasmon. With such a loss a zero counts only if its width is under a fifth of its energy, and this one's width is 1.52 eV. The lowest zero that is sharp, or has little loss, is the plasmon at 13.54 eV.", "Up to 8 eV, the mean ε₂ of the transitions between bands has local peaks of 19 at 1.2 eV, 4.2 at 6.3 eV and 4.0 at 7.5 eV. For light polarised along c, the ε₂ of the transitions between bands is already over 1 at 0.3 eV, the lowest energy that is looked at, so no onset is given. A clear window, in which it stays under 1 just above the plasmon, is looked for only where the plasmon lies under 5 eV.", "At 633 nm, by axis, ε is 1.8 + 11i across c and −17 + 14i along c. Depending on the polarisation, it reflects 41% across c and 76% along c, a contrast of 35 points.", "Between 0.5 and 5 eV, a small sphere of it in water absorbs with its most prominent peak at 4.20 eV, where its cross-section for each volume is 83 μm² per μm³ and ε is −1.3 + 3.0i. The sphere's plasmon needs ε₁ near −3.5 and a small ε₂.", "From 1.44 eV to 2.83 eV, ε₁ is negative for one polarisation and positive for another, and that is the widest of several such stretches. But to count as hyperbolic it has to be larger in size than ε₂ in both, and no such range is 0.05 eV wide. Within that stretch it comes nearest at 2.44 eV, where ε is 3.4 + 11i across c and −10 + 5.5i along c."]}, "run_times": {"this_property": ["r²SCAN single point with independent-particle optics (5 atoms, 576 k-points, 44 empty bands, k·p interpolation between the k-points): 7.5 min on 4 vCPUs (AMD EPYC)."]}}